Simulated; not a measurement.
{"formula": "Dy2Ni2In", "space_group": "Cmmm", "property": "plasma frequency and Fermi velocity", "method": {"name": "r²SCAN", "program": "Our DFT code and BoltzTraP2 26.3.1", "known_error": "In our tests on 28 metals, its plasma frequencies missed the measured ones by 13% in the median and were mostly too high, most of all in the magnets Fe and FeSn, at 1.7 and 2.6 times the measured."}, "notes": ["BoltzTraP2 interpolated the bands from 860 irreducible k-points. The sums over the Fermi surface are at 300 K, without spin–orbit coupling. The plasma frequency is Drude's, unscreened. All electrons are taken to have one mean free path λ, which isn't calculated. Correlations that make electrons heavier are left out.", "The remaining notes are on the crystal's structure and ground state.", "Dy is calculated as trivalent, with its 4f electrons held in the core, so their moment and levels are left out. Its PAW file is pslibrary's, regenerated with an added f projector that was set by agreement with VASP."], "caution": "The crystal's structure or ground state is in some doubt; see the notes after the results.", "structure": {"cell": {"a": 3.876, "b": 14.185, "c": 3.644}, "sites": [["Dy", "4i", 0, 0.1383, 0], ["Ni", "4j", 0, 0.3001, 0.5], ["In", "2c", 0.5, 0, 0.5]], "relaxed_in": "r²SCAN", "starting_structure": "a calculated one from the Materials Project"}, "values": {"plasma_frequency_eV": 4.43, "rms_fermi_velocity_1e5_m_per_s": 5.4, "resistivity_times_mean_free_path_1e-16_ohm_m2": 14.3, "lowest_plasma_frequency_eV": 2.75, "highest_plasma_frequency_eV": 5.29, "resistivity_times_mean_free_path_along_best_axis_1e-16_ohm_m2": 10.1, "resistivity_times_mean_free_path_along_worst_axis_1e-16_ohm_m2": 31.2}, "ground_state": {"method": "r²SCAN", "program": "our DFT code", "energy_above_hull_meV_per_atom": 0, "magnetic_order_without_4f_moments": "none"}, "notes_on_the_results": {"notes": ["The plasma frequency is 5.29 eV along a, 4.82 along c and 2.75 along b, with a root mean square of 4.43. On their own k-mesh, these sums have 0.52 states per eV and atom at the Fermi level.", "The resistivity times λ is 10.1 × 10⁻¹⁶ Ω m² along a, 12.7 along c and 31.2 along b, with a harmonic mean of 14.3.", "The remaining notes are on the crystal's structure and ground state.", "Learned potentials relaxed some other structures of this formula and put them higher, and DFT didn't calculate them, so one may still be lower."]}, "run_times": {"this_property": ["Our DFT code, r²SCAN single point with band energies, 4 runs (5 atoms, 448 k-points): from 17 s (bands at 138 k-points) to 25 s (bands at 335 k-points) on 4 vCPUs (AMD EPYC), summing to 88 s.", "Our DFT code, r²SCAN single point with band energies (5 atoms, 448 k-points, bands at 860 k-points): 15 s on 16 vCPUs (AMD EPYC).", "BoltzTraP2, band interpolation and Boltzmann transport, 3 runs (5 atoms, 6 bands): from 5 s (138 irreducible k-points) to 8 s (860 irreducible k-points) on 4 vCPUs (AMD EPYC), summing to 18 s.", "Together these used 11 vCPU-minutes."]}}